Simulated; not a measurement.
{"formula": "NiSe5", "space_group": "Cmmm", "property": "band gap", "method": {"name": "HSE06, without phonons or spin–orbit coupling", "program": "dft", "known_error": "In our tests HSE06 left no gap in two magnets that are measured to have one of about 1 eV or more."}, "notes": ["The calculation keeps the crystal's symmetry, so it could miss a gap that needs orbitals or charges to order, or atoms to pair.", "The remaining notes are on the crystal's structure and ground state.", "Without a U, r²SCAN+rVV10 can turn an insulating sulfide or selenide with moments into a metal, as r²SCAN did GaV₄S₈ in our tests, though most such metals had no gap in HSE06 either.", "r²SCAN+rVV10 can give a metal moments that are too large, or that the real one lacks, and can choose the wrong order."], "values": {"band_gap_eV": 0.0, "sizes_of_the_largest_moments_within_atomic_spheres_μB": {"Ni": 1.2}}, "structure": {"cell": {"a": 3.593, "b": 13.299, "c": 5.349}, "sites": [["Ni", "2a", 0, 0, 0], ["Se", "2d", 0, 0, 0.5], ["Se", "4i", 0, 0.3785, 0], ["Se", "4j", 0, 0.3567, 0.5]], "relaxed_in": "r²SCAN+rVV10", "starting_structure": "a calculated one from the Alexandria database"}, "ground_state": {"method": "r²SCAN+rVV10", "program": "dft", "energy_above_hull_meV_per_atom": 111, "band_gap_eV": 0.0, "magnetic_order": "antiferromagnetic"}, "run_times": {"this_property": ["HSE06 single point with band energies (12 atoms, 80 k-points, bands at 8 k-points, spin-polarised): 1.8 min on 16 vCPUs (AMD EPYC).", "HSE06 single point with band energies (12 atoms, 80 k-points, bands at 8 k-points, spin-polarised): 55 s on 32 vCPUs (AMD EPYC).", "PBEsol+U single point, 2 runs (12 atoms, 12 k-points, spin-polarised): 7 to 8 s each on 4 vCPUs (AMD EPYC).", "PBEsol+U search for the lowest filling of the orbitals (12 atoms, 12 k-points, spin-polarised, light settings): 49 s on 4 vCPUs (AMD EPYC).", "Together these used 62 vCPU-minutes."]}}